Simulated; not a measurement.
{"formula": "La5InTe4", "space_group": "I4/m", "property": "Bader charges", "method": {"name": "r²SCAN+rVV10, with Bader's analysis of the density", "program": "our DFT code", "known_error": "In our tests on over 100 crystals, our DFT code's and VASP's mean charges of an element differed by 0.01 e in the median, and by about 0.3 e at most, in perchlorates, where our DFT code's match a calculation with all the electrons."}, "notes": ["Sites are numbered by element in the order of the structure's list, and are given only where an element's atoms differ by 0.05 e or more.", "A Bader charge is not an oxidation state: in a salt it's usually smaller, and in an alloy it also counts how the atoms share the space.", "Our own script averages the atoms' charges, and gives any maximum of the density on a bond between two like atoms of a non-metal or metalloid to those atoms.", "Electrons between the atoms, as in an electride, count as an atom's unless the density has a maximum there.", "The values leave out spin–orbit coupling."], "structure": {"cell": {"a": 10.275, "c": 6.478}, "sites": [["La", "2a", 0, 0, 0], ["La", "8h", 0.2044, 0.401, 0], ["In", "2b", 0, 0, 0.5], ["Te", "8h", 0.0985, 0.6984, 0]], "relaxed_in": "r²SCAN+rVV10", "starting_structure": "a calculated one from the Alexandria database"}, "values": {"mean_charges_e": {"La": 1.49, "In": -1.75, "Te": -1.43}, "charges_of_unlike_sites_e": {"La1": 1.45, "La2": 1.5}, "mean_basin_volumes_Å3": {"La": 25.2, "In": 44.0, "Te": 43.0}}, "ground_state": {"method": "r²SCAN+rVV10", "program": "our DFT code", "energy_above_hull_meV_per_atom": 0, "magnetic_order": "none"}, "run_times": {"this_property": ["Our DFT code, r²SCAN+rVV10 single point with Bader charges (10 atoms, 256 k-points): 19 s on 16 vCPUs (AMD EPYC)."]}}